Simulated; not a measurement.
{"reaction": "[WO₂(OH)₂(H₂O)₂] + C₃H₆O₃ ⇌ [WO(C₃H₄O₃)(OH)₂(H₂O)] + 2 H₂O", "what": "Exchange of hydroxide, oxide or water for C₃H₆O₃, to give W(VI) with 1 × L-lactate, at a net charge of 0", "ligand": {"name": "L-lactate", "as_a_neutral_molecule": "C₃H₆O₃", "SMILES_without_its_movable_protons,_and_with_its_donors_numbered": "[O-:1][C@@H](C)C([O-:2])=[O:3]"}, "about": "An equilibrium in water at 25 °C and infinite dilution, of the sort that decides what wet etches, cleans and polishes dissolve and keep in solution. A complex here has one central atom, and is given in its lowest form found, with whatever number of bound waters that has. Ions and ligands are crossed to fill series, so many of these species would really precipitate, polymerise or react further, or form too slowly to be seen, and none of that is considered.", "series": ["Exchange of hydroxide, oxide or water for C₃H₆O₃, to give M(VI) with 1 × L-lactate, at a net charge of 0", "Exchange of hydroxide, oxide or water for L, with a charge of 0, to give W(VI) with 1 × L, at a net charge of 0", "Exchange of hydroxide, oxide or water for C₃H₆O₃, to give W(VI) with n × L-lactate, at a net charge of 0", "Exchange of hydroxide, oxide or water for C₃H₆O₃, to give W(VI) with 1 × L-lactate, at a net charge of q"], "method": {"solvent": "There are two models of the water, both inside a continuum. The fuller one gives each solute 12 explicit outer waters, beyond any that are bound to its centre. The other has no outer waters. The continuum has no hydrogen bonds, and hydrates small or highly charged ions too weakly, so without outer waters a reaction that neutralises charge is often too favourable by many powers of ten.", "structures": "The learned potential OrbMol-v2, with a cheap continuum and corrections from DFT, searched the number of bound waters, the donors, the protons' places, the shape and the conformation. The lowest forms were then relaxed in B3LYP-D4 by PySCF, in C-PCM water with SMD's radii, with def2-SVP on H to F, def2-TZVP on heavier atoms (less the main groups' f functions), and diffuse functions on N, chalcogens and halogens. They were ranked by their free energy in ωB97M-V, the main method, less 8 kJ/mol for each bound water, which is our estimate of its gain from outer waters. The lowest was given outer waters, as were any close second and any likely form with one or two more bound waters, which may last only among outer ones. The lowest of those was then taken, by that method and the potential's vibrations, or by DFT's own where those were in doubt. It's used in every method. The model with no outer waters uses the form from which that cluster was begun, which needn't be its own lowest. Except under its clusters, a species is described below as it is with no outer waters.", "outer_waters": "The learned potential searched about 250 arrangements of the outer waters on that form, and B3LYP-D4 relaxed the whole of the likeliest cluster in which the solute keeps its protons and ligands. Its vibrations are from one-sided differences of DFT's forces, less the potential's estimate of their anharmonic error. A solute X has the chemical potential of X(H₂O)₁₂, less that of (H₂O)₁₂ at a twelfth of the liquid's concentration. One minimum so stands for the liquid's many arrangements. Bound waters may come off as it relaxes, which leaves more than 12 outer ones, and those further ones are subtracted at water's own chemical potential. The solute's conformation isn't searched again among the waters, so it may keep an inner hydrogen bond that they would really open. A free ligand, or an ion with only water's ligands, usually has the mean of two or three independent searches. Any CCSD(T) value with outer waters is ωB97M-V's, plus what CCSD(T) changes in the reaction without them, in which each proton is for this counted as H₃O⁺ less H₂O. There is none if a species has another form among the waters.", "free_energies": "All methods share the terms for nuclear motion: a rigid rotor with B3LYP-D4's unscaled harmonic vibrations, from differences of its forces, with Grimme's free-rotor entropy for modes under about 100 cm⁻¹. Small imaginary wavenumbers, which waters' nearly free turns often give, count as real. The terms include the spin's multiplicity and the symmetry number, which for a complex and its clusters is that of its donors on the nearest ideal polyhedron, halved if it's chiral and its ligand isn't. A linear complex has the whole molecule's, if that is larger. Other forms, conformers and orbital degeneracy aren't counted. Solutes are at 1 mol/L, and water is the pure liquid.", "stand_ins": "So it searched again, with a closed-shell element standing in for the centre, for the outer waters of [WO₂(OH)₂(H₂O)₂], and for the outer waters of [WO(C₃H₄O₃)(OH)₂(H₂O)]. DFT relaxed both results with the real element, and the second was taken if it was clearly lower or a new form.", "energies": "Final energies are single points by PySCF, in the def2-TZVPD basis with density fitting, in SMD's continuum of water at 25 °C, with SMD18's radii for Br and I and at least 2 Å for each metal. Elements past Kr have def2's scalar-relativistic core potentials, and there is no other relativity, no spin–orbit coupling and no counterpoise correction. The second continuum is C-PCM, with 1.2 times the van der Waals radii (1.32 Å for H, and at least 2.4 Å for metals) and no surface tensions. The values in a vacuum are on the same structures. There most ions with two or more negative charges don't bind their last electrons, which only the basis holds in. CCSD(T) is a composite estimate of its basis limit in a vacuum, with ωB97M-V's solvation energy added: Hartree–Fock in quadruple zeta, MP2's correlation extrapolated from triple and quadruple zeta (both by PySCF), and Psi4's DLPNO-CCSD(T) less its local MP2 in triple zeta, with its normal cut-offs, but for a tight one on pairs and looser ones on triples. The bases are jun-cc-pV(n+d)Z for H, B to F and Al to Cl, cc-pwCVnZ for the d block, and aug-cc-pwCVnZ less its highest diffuse shell for the heavier p block, with core potentials from Cu on. The d block's outer cores and the heavier p block's d shells are correlated, and other cores are frozen. On 14 small reactions of ours, the local approximation was 0.014 eV (0.6% of their mean size) from canonical CCSD(T) on average, and at most 0.04 eV (3%), and bound every complex a little too weakly. The local approximation can err more for a metal's oxo ions than for other species. On seven such reactions it was within 0.04 eV of canonical CCSD(T) for four, and off by 1.0, 2.2 and 2.3 powers of ten for the rest, the last being for HMnO₄'s pKa with no outer waters, which it puts at −2.0 against the canonical −4.3 (about 50% off).", "water": "With outer waters, a water molecule's chemical potential is the step from (H₂O)₁₂ to (H₂O)₁₃, by the means of about 16 searches of each. Without them, it's that of one molecule in the continuum, at 55.34 mol/L.", "properties": "Charges, spins and Wiberg's bond orders are of ωB97M-V's orbitals in SMD, in intrinsic atomic orbitals that are built on the free atoms' Hartree–Fock orbitals. The frontier levels are that calculation's too, where the lowest empty one is often a diffuse state, and the dipole is about the centre of mass.", "tests": "Of 464 species that were searched again with twice the starts, 13 came out over 14 kJ/mol lower with outer waters, which is 2.5 powers of ten in a constant, and 13 as much higher. The largest fall was 25 kJ/mol. Of 925 searches of outer waters on ions that had several, 1 ended over 25 kJ/mol above their middle one, or the lower of two. Such a stray is left out, but wouldn't be noticed in a complex with a ligand, which nearly always has only one. In 189 reactions with no outer waters, ωB97M-V/def2-QZVPPD was 2.9 kJ/mol from the main method on average (4.2% of their free energies' mean size). In 189 reactions with no outer waters, ωB97M-V by Psi4 was 0.9 kJ/mol from the main method on average (1.3% of their free energies' mean size).", "runs": "The runs below include those on rival forms, whose warnings needn't apply to the forms that are used."}, "results": [{"model": "with 12 outer waters", "equation": "[WO₂(OH)₂(H₂O)₂] + C₃H₆O₃ ⇌ [WO(C₃H₄O₃)(OH)₂(H₂O)] + 2 H₂O", "known_error": "We found too few measured constants of this sort to check it. As a rough guide, this is the check of our binding constants. Against 553 binding constants that were measured, or follow from measured constants, ωB97M-V's values with 12 outer waters were 2.5 powers of ten off on average (50% of their mean size), with a mean error of +1.8.", "scatter": "Independent searches of one solute's outer waters scatter by about 6 kJ/mol, which here is a standard deviation of about 1.3 in the value.", "log₁₀ K of exchange": {"ωB97M-V": 2.5, "PBE0-D3(BJ)": 4.5, "r²SCAN-D4": 2.8}}, {"model": "with no outer waters", "equation": "[WO₂(OH)₂(H₂O)₂] + C₃H₆O₃ ⇌ [WO(C₃H₄O₃)(OH)₂(H₂O)] + 2 H₂O", "known_error": "We found too few measured constants of this sort to check it. As a rough guide, this is the check of our binding constants. Against 553 binding constants that were measured, or follow from measured constants, ωB97M-V's values with no outer waters were 9.3 powers of ten off on average (185% of their mean size), with a mean error of +9.3.", "log₁₀ K of exchange": {"ωB97M-V": 4.4, "PBE0-D3(BJ)": 5.2, "r²SCAN-D4": 5.2, "LC-ωPBE-D3(BJ)": 5.5}, "in_another_continuum": {"ωB97M-V in C-PCM": 4.8}}], "free_energy's_parts_kJ_per_mol": {"ωB97M-V energy in a vacuum": -55.2, "ωB97M-V SMD solvation": 37.9, "B3LYP-D4 nuclear motion, with spin and symmetry": -8.0, "total with no outer waters": -25.3, "ωB97M-V change to the model with outer waters": 11.2, "total with 12 outer waters": -14.1}, "species": [{"species": "[WO₂(OH)₂(H₂O)₂]", "spin": "singlet", "coordination_number": 6, "shape": "distorted octahedral", "opposite_each_other": ["H₂O and O", "H₂O and O"], "bonds_to_the_centre": [{"donor": "O", "B3LYP-D4_lengths_Å": [1.736, 1.736], "ωB97M-V_bond_orders": [1.66, 1.66]}, {"donor": "OH", "B3LYP-D4_lengths_Å": [1.942, 1.942], "ωB97M-V_bond_orders": [0.75, 0.75]}, {"donor": "H₂O", "B3LYP-D4_lengths_Å": [2.368, 2.371], "ωB97M-V_bond_orders": [0.2, 0.2]}], "ωB97M-V_charges_e": {"W": 2.06, "O, on average": -0.73, "OH, on average": -0.44, "H₂O, on average": 0.14}, "most_positive_proton": {"on": "O", "ωB97M-V_charge_e": 0.435, "B3LYP-D4_bond_length_Å": 0.972}, "ωB97M-V_levels_eV": {"highest filled": -10.735, "lowest empty": 0.649}, "ωB97M-V_dipole_D": 15.81, "ωB97M-V_SMD_solvation_energy_kJ_per_mol": -199.1, "CCSD_T1_diagnostic": 0.0209, "B3LYP-D4_zero_point_energy_kJ_per_mol": 213.3, "symmetry_number": 2, "searched": {"relaxations by the learned potential": 264, "constitutions ranked by DFT": 16, "forms that DFT began to relax": 6}, "other_forms": [{"form": "[WO₂(OH)₂(H₂O)]", "spin": "singlet", "shape": "trigonal bipyramidal", "donors": {"O": 2, "OH": 2, "H₂O": 1}, "free_energy_above_it_with_no_outer_waters_kJ_per_mol": {"ωB97M-V": 1.0, "PBE0-D3(BJ)": -3.0, "r²SCAN-D4": 3.3, "LC-ωPBE-D3(BJ)": -0.4}}, {"form": "[WO₂(OH)₂]", "spin": "singlet", "shape": "tetrahedral", "donors": {"O": 2, "OH": 2}, "free_energy_above_it_with_no_outer_waters_kJ_per_mol": {"ωB97M-V": 2.8, "PBE0-D3(BJ)": -4.5, "r²SCAN-D4": 8.2, "LC-ωPBE-D3(BJ)": -1.0}}], "its_clusters_with_outer_waters": [{"hydrogen_bonds_given_to_the_outer_waters": 6, "hydrogen_bonds_taken_from_them": 5, "ωB97M-V_charge_on_them_e": 0.2, "B3LYP-D4_bonds_to_the_centre_Å": {"O": [1.749, 1.761], "OH": [1.928, 1.93], "H₂O": [2.247, 2.318]}, "ωB97M-V_chemical_potential_less_that_with_no_outer_waters_kJ_per_mol": -12.8}, {"hydrogen_bonds_given_to_the_outer_waters": 4, "hydrogen_bonds_taken_from_them": 5, "ωB97M-V_charge_on_them_e": 0.04, "B3LYP-D4_bonds_to_the_centre_Å": {"O": [1.741, 1.744], "OH": [1.932, 1.949], "H₂O": [2.291, 2.396]}, "ωB97M-V_chemical_potential_less_that_with_no_outer_waters_kJ_per_mol": 10.9}, {"hydrogen_bonds_given_to_the_outer_waters": 6, "hydrogen_bonds_taken_from_them": 6, "ωB97M-V_charge_on_them_e": 0.17, "B3LYP-D4_bonds_to_the_centre_Å": {"O": [1.741, 1.758], "OH": [1.93, 1.941], "H₂O": [2.297, 2.316]}, "ωB97M-V_chemical_potential_less_that_with_no_outer_waters_kJ_per_mol": -12.2}]}, {"species": "C₃H₆O₃", "spin": "singlet", "the_ligands'_movable_protons_are_on": {"alcohol O": 1, "carboxyl O": 1}, "most_positive_proton": {"on": "O", "ωB97M-V_charge_e": 0.423, "B3LYP-D4_bond_length_Å": 0.983}, "ωB97M-V_most_negative_donor's_charge_e": -0.63, "ωB97M-V_levels_eV": {"highest filled": -10.341, "lowest empty": 0.957}, "ωB97M-V_dipole_D": 5.71, "ωB97M-V_SMD_solvation_energy_kJ_per_mol": -52.0, "CCSD_T1_diagnostic": 0.0137, "B3LYP-D4_zero_point_energy_kJ_per_mol": 247.4, "symmetry_number": 1, "searched": {"relaxations by the learned potential": 132, "constitutions ranked by DFT": 1, "forms that DFT began to relax": 4}, "its_clusters_with_outer_waters": [{"hydrogen_bonds_given_to_the_outer_waters": 2, "hydrogen_bonds_taken_from_them": 3, "ωB97M-V_charge_on_them_e": 0.04, "ωB97M-V_chemical_potential_less_that_with_no_outer_waters_kJ_per_mol": 10.1}, {"hydrogen_bonds_given_to_the_outer_waters": 2, "hydrogen_bonds_taken_from_them": 3, "ωB97M-V_charge_on_them_e": 0.05, "ωB97M-V_chemical_potential_less_that_with_no_outer_waters_kJ_per_mol": 19.7}, {"hydrogen_bonds_given_to_the_outer_waters": 2, "hydrogen_bonds_taken_from_them": 3, "ωB97M-V_charge_on_them_e": 0.04, "ωB97M-V_chemical_potential_less_that_with_no_outer_waters_kJ_per_mol": 4.3}]}, {"species": "[WO(C₃H₄O₃)(OH)₂(H₂O)]", "spin": "singlet", "coordination_number": 6, "shape": "distorted octahedral", "opposite_each_other": ["H₂O and O", "OH and alcohol O of C₃H₄O₃", "OH and carboxyl O of C₃H₄O₃"], "bonds_to_the_centre": [{"donor": "alcohol O of C₃H₄O₃", "B3LYP-D4_lengths_Å": [1.914], "ωB97M-V_bond_orders": [0.83]}, {"donor": "carboxyl O of C₃H₄O₃", "B3LYP-D4_lengths_Å": [2.06], "ωB97M-V_bond_orders": [0.51]}, {"donor": "O", "B3LYP-D4_lengths_Å": [1.715], "ωB97M-V_bond_orders": [1.8]}, {"donor": "OH", "B3LYP-D4_lengths_Å": [1.896, 1.9], "ωB97M-V_bond_orders": [0.91, 0.89]}, {"donor": "H₂O", "B3LYP-D4_lengths_Å": [2.381], "ωB97M-V_bond_orders": [0.19]}], "ωB97M-V_charges_e": {"W": 2.12, "C₃H₄O₃": -0.97, "OH, on average": -0.34, "O": -0.61, "H₂O": 0.14}, "most_positive_proton": {"on": "O", "ωB97M-V_charge_e": 0.437, "B3LYP-D4_bond_length_Å": 0.971}, "ωB97M-V_levels_eV": {"highest filled": -10.301, "lowest empty": -0.034}, "ωB97M-V_dipole_D": 12.69, "ωB97M-V_SMD_solvation_energy_kJ_per_mol": -151.7, "CCSD_T1_diagnostic": 0.02, "B3LYP-D4_zero_point_energy_kJ_per_mol": 335.8, "symmetry_number": 1, "searched": {"relaxations by the learned potential": 176, "constitutions ranked by DFT": 32, "forms that DFT began to relax": 9}, "other_forms": [{"form": "[WO₂(C₃H₅O₃)(OH)(H₂O)]", "spin": "singlet", "shape": "octahedral", "donors": {"alcohol OH of C₃H₅O₃": 1, "carboxyl O of C₃H₅O₃": 1, "H₂O": 1, "O": 2, "OH": 1}, "the_ligands'_movable_protons_are_on": {"alcohol O, bound to the centre": 1}, "free_energy_above_it_with_no_outer_waters_kJ_per_mol": {"ωB97M-V": 10.9, "PBE0-D3(BJ)": 14.5, "r²SCAN-D4": 18.6, "LC-ωPBE-D3(BJ)": 12.1}}, {"form": "[WO(C₃H₄O₃)(OH)₂]", "spin": "singlet", "shape": "square pyramidal", "donors": {"alcohol O of C₃H₄O₃": 1, "carboxyl O of C₃H₄O₃": 1, "OH": 2, "O": 1}, "free_energy_above_it_with_no_outer_waters_kJ_per_mol": {"ωB97M-V": 13.9, "PBE0-D3(BJ)": 7.8, "r²SCAN-D4": 13.8, "LC-ωPBE-D3(BJ)": 11.1}}], "B3LYP-D4_harmonic_wavenumbers_cm⁻¹": "72 90 123 151 178 191 195 223 234 250 261 270 281 286 304 357 375 393 416 451 576 582 603 614 655 657 736 757 776 879 948 975 1059 1122 1123 1274 1319 1325 1381 1441 1448 1586 1720 3045 3047 3141 3142 3744 3764 3778 3823", "B3LYP-D4_atoms_Å": "W 0.000 0.000 0.000; O -0.234 1.896 -0.120; C -0.334 2.625 -1.329; C 0.715 3.725 -1.423; C -0.225 1.602 -2.463; O -0.068 0.376 -2.024; O -0.283 1.898 -3.647; H -1.346 3.065 -1.387; H 1.731 3.302 -1.400; H 0.597 4.423 -0.582; H 0.584 4.283 -2.361; O 0.574 0.054 1.806; O -1.606 -0.533 0.279; O 2.261 0.639 -0.387; O 0.747 -1.651 -0.571; H 1.460 -1.711 -1.227; H 1.453 0.392 2.049; H 2.945 0.054 -0.021; H 2.497 1.538 -0.102", "forms_compared_with_outer_waters": {"about": "Each is from its own search, and as DFT left it. Their free energies are by ωB97M-V and the learned potential's vibrations, and are unsure by about 10 kJ/mol. ", "forms": [{"form": "[WO(C₃H₄O₃)(OH)₂(H₂O)]", "spin": "singlet", "shape": "octahedral", "donors": {"alcohol O of C₃H₄O₃": 1, "carboxyl O of C₃H₄O₃": 1, "OH": 2, "O": 1, "H₂O": 1}, "free_energy_kJ_per_mol": 0}, {"form": "[WO₂(C₃H₅O₃)(OH)(H₂O)]", "spin": "singlet", "shape": "octahedral", "donors": {"alcohol OH of C₃H₅O₃": 1, "carboxyl O of C₃H₅O₃": 1, "H₂O": 1, "O": 2, "OH": 1}, "the_ligands'_movable_protons_are_on": {"alcohol O, bound to the centre": 1}, "free_energy_kJ_per_mol": 2}]}, "its_clusters_with_outer_waters": [{"hydrogen_bonds_given_to_the_outer_waters": 4, "hydrogen_bonds_taken_from_them": 5, "ωB97M-V_charge_on_them_e": 0.09, "B3LYP-D4_bonds_to_the_centre_Å": {"alcohol O of C₃H₄O₃": [1.94], "carboxyl O of C₃H₄O₃": [2.094], "O": [1.719], "OH": [1.86, 1.895], "H₂O": [2.311]}, "ωB97M-V_chemical_potential_less_that_with_no_outer_waters_kJ_per_mol": -0.2}], "the_first_cluster's_B3LYP-D4_atoms_Å": "W 0.000 0.000 0.000; O 0.259 1.903 0.275; C 0.802 2.786 -0.690; C 2.039 3.516 -0.177; C 1.092 1.958 -1.942; O 0.804 0.693 -1.805; O 1.544 2.454 -2.970; H 0.024 3.519 -0.968; H 2.825 2.800 0.101; H 1.776 4.121 0.701; H 2.423 4.186 -0.960; O -0.231 -0.363 1.809; O -1.645 -0.034 -0.499; O 2.252 0.030 0.515; O 0.486 -1.707 -0.664; H 1.430 -2.041 -0.666; H 0.427 -0.606 2.539; H 2.746 -0.801 0.333; H 2.535 0.378 1.401; O -0.956 -0.655 5.341; H -1.012 0.330 5.270; H -1.590 -0.976 4.657; O -2.218 -3.954 2.267; H -1.902 -3.878 1.332; H -1.495 -4.392 2.740; O 3.904 -2.228 -3.019; H 4.612 -1.578 -3.147; H 3.083 -1.797 -3.382; O 0.666 2.716 2.959; H 1.496 2.203 3.063; H 0.382 2.491 2.049; O -2.521 -1.343 3.132; H -1.845 -0.902 2.579; H -2.446 -2.291 2.869; O 1.955 1.155 -5.385; H 1.840 1.650 -4.540; H 2.871 1.325 -5.652; O 1.578 -1.126 -3.849; H 1.273 -0.598 -3.082; H 1.746 -0.436 -4.531; O -1.459 -3.677 -0.357; H -1.113 -4.492 -0.750; H -0.750 -3.008 -0.493; O 2.829 0.956 2.980; H 2.402 0.222 3.483; H 3.735 1.036 3.316; O -1.092 2.061 4.933; H -0.452 2.300 4.213; H -0.856 2.630 5.681; O 3.045 -2.364 -0.495; H 3.288 -3.203 -0.076; H 3.457 -2.359 -1.404; O 1.220 -1.022 3.861; H 1.497 -1.951 3.874; H 0.466 -0.937 4.518"}], "run_times": ["a search by a learned potential (OrbMol-v2, with a cheap continuum), with single points by B3LYP-D4 in C-PCM water in PySCF, 3 runs (3 to 13 atoms): 18 to 95 s each on 8 vCPUs (AMD EPYC, Intel Xeon).", "relaxation of the likeliest forms by B3LYP-D4 in C-PCM water, in PySCF, 2 runs (13 to 22 atoms): 242 to 722 s each on 8 vCPUs (AMD EPYC).", "a search by a learned potential (OrbMol-v2, with a cheap continuum), with single points and forces by B3LYP-D4 in C-PCM water in PySCF, 2 runs (16 to 25 atoms): 152 to 906 s each on 8 vCPUs (AMD EPYC).", "relaxation of the likeliest forms by B3LYP-D4 in C-PCM water, in PySCF, 2 runs (3 to 12 atoms): 17 to 184 s each on 4 vCPUs (AMD EPYC).", "vibrations by B3LYP-D4 in C-PCM water, in PySCF, 4 runs (3 to 12 atoms): 5 to 236 s each on 4 vCPUs (AMD EPYC).", "def2-TZVPD single points in PySCF, in four functionals in SMD water, and in ωB97M-V also in C-PCM and a vacuum, 13 runs (3 to 22 atoms): 11 to 886 s each on 4 vCPUs (AMD EPYC).", "vibrations by B3LYP-D4 in C-PCM water, in PySCF, 4 runs (13 to 19 atoms): 216 to 386 s each on 16 vCPUs (AMD EPYC, Intel Xeon).", "a search for forms with more bound waters by a learned potential (OrbMol-v2, with a cheap continuum), with single points by B3LYP-D4 in C-PCM water in PySCF, 2 runs (16 to 22 atoms): 46 to 98 s each on 8 vCPUs (AMD EPYC).", "a search of outer waters by a learned potential (OrbMol-v2, with a cheap continuum), 8 runs (48 to 55 atoms): 484 to 1,274 s each on 32 vCPUs (AMD EPYC, Intel Xeon).", "relaxation with outer waters by B3LYP-D4 in C-PCM water, in PySCF, 13 runs (48 to 55 atoms): 517 to 1,741 s each on 16 vCPUs (AMD EPYC, Intel Xeon).", "a search of outer waters by a learned potential (OrbMol-v2, with a cheap continuum), with a closed-shell stand-in for the centre, 5 runs (49 to 55 atoms): 1,286 to 1,576 s each on 32 vCPUs (AMD EPYC, Intel Xeon).", "vibrations with outer waters by B3LYP-D4 in C-PCM water, in PySCF, 11 runs (48 to 55 atoms): 1,237 to 3,177 s each on 32 vCPUs (AMD EPYC, Intel Xeon).", "def2-TZVPD single points in PySCF, in three functionals in SMD water, 6 runs (48 to 49 atoms): 724 to 1,209 s each on 16 vCPUs (AMD EPYC, Intel Xeon).", "def2-TZVPD single points in PySCF, in three functionals in SMD water, 2 runs (55 atoms): 847 to 874 s each on 32 vCPUs (AMD EPYC)."]}